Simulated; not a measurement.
{"formula": "La2ZnGa7", "space_group": "P-4m2", "property": "plasma frequency and Fermi velocity", "method": {"name": "r²SCAN", "program": "The DFT code and BoltzTraP2 26.3.1", "known_error": "In our tests on 28 metals, its plasma frequencies missed the measured ones by 13% in the median and were mostly too high, most of all in the magnets Fe and FeSn, at 1.7 and 2.6 times the measured."}, "notes": ["BoltzTraP2 interpolated the bands from 4356 irreducible k-points. The sums over the Fermi surface are at 300 K, without spin–orbit coupling. The plasma frequency is Drude's, unscreened. All electrons are taken to have one mean free path λ, which isn't calculated. Correlations that make electrons heavier are left out."], "structure": {"cell": {"a": 4.412, "c": 10.328}, "sites": [["La", "2g", 0, 0.5, 0.248], ["Zn", "1a", 0, 0, 0], ["Ga", "1b", 0.5, 0.5, 0], ["Ga", "1c", 0.5, 0.5, 0.5], ["Ga", "1d", 0, 0, 0.5], ["Ga", "2g", 0, 0.5, 0.6315], ["Ga", "2g", 0, 0.5, 0.8708]], "relaxed_in": "r²SCAN", "starting_structure": "a calculated one from the Alexandria database"}, "values": {"plasma_frequency_eV": 4.27, "rms_fermi_velocity_1e5_m_per_s": 7.17, "resistivity_times_mean_free_path_1e-16_ohm_m2": 20.9, "lowest_plasma_frequency_eV": 2.89, "highest_plasma_frequency_eV": 4.82, "resistivity_times_mean_free_path_along_best_axis_1e-16_ohm_m2": 17.2, "resistivity_times_mean_free_path_along_worst_axis_1e-16_ohm_m2": 36.6}, "ground_state": {"method": "r²SCAN", "program": "dft", "energy_above_hull_meV_per_atom": 0, "magnetic_order": "none"}, "notes_on_the_results": {"notes": ["The plasma frequency is 4.82 eV in the ab plane and 2.89 along c, with a root mean square of 4.27. On their own k-mesh, these sums have 0.27 states per eV and atom at the Fermi level.", "The resistivity times λ is 17.2 × 10⁻¹⁶ Ω m² in the ab plane and 36.6 along c, with a harmonic mean of 20.9."]}, "run_times": {"this_property": ["r²SCAN single point with band energies (10 atoms, 256 k-points, bands at 50 k-points): 22 s on 4 vCPUs (AMD EPYC).", "r²SCAN single point with band energies, 11 runs (10 atoms, 256 k-points): from 15 s (bands at 115 k-points) to 1.7 min (bands at 2,178 k-points) on 16 vCPUs, summing to 8.7 min.", "BoltzTraP2, band interpolation and Boltzmann transport, 5 runs (10 atoms): from 6 s (5 bands, 50 irreducible k-points) to 34 s (6 bands, 1,650 irreducible k-points) on 4 vCPUs (AMD EPYC), summing to 67 s.", "BoltzTraP2, band interpolation and Boltzmann transport (10 atoms, 6 bands, 4,356 irreducible k-points): 1.8 min on 32 vCPUs (AMD EPYC).", "Together these used 3.4 vCPU-hours."]}}